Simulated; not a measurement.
{"formula": "Pa(SO4)2F", "space_group": "P-3m1", "property": "Bader charges", "method": {"name": "r²SCAN, with Bader's analysis of the density", "program": "our DFT code", "known_error": "In our tests on over 100 crystals, our DFT code's and VASP's mean charges of an element differed by 0.01 e in the median, and by about 0.3 e at most, in perchlorates, where our DFT code's match a calculation with all the electrons."}, "notes": ["A Bader charge is not an oxidation state: in a salt it's usually smaller, and in an alloy it also counts how the atoms share the space.", "Our own script averages the atoms' charges, and gives any maximum of the density on a bond between two like atoms of a non-metal or metalloid to those atoms.", "The values leave out spin–orbit coupling.", "The remaining notes are on the crystal's structure and ground state.", "Few compounds of Pa have been made, so a missing competing phase is likelier than usual.", "Where empty 5f levels set the gap, that in r²SCAN can be far narrower than a hybrid functional's, and we haven't tested it against measurement.", "With spin–orbit coupling a gap in r²SCAN is usually too narrow, so it needn't be nearer the real one than the gap without."], "structure": {"cell": {"a": 6.013, "c": 4.656}, "sites": [["Pa", "1a", 0, 0, 0], ["S", "2d", "1/3", "2/3", 0.2924], ["O", "2d", "1/3", "2/3", 0.5989], ["O", "6i", 0.2009, 0.7991, 0.1731], ["F", "1b", 0, 0, 0.5]], "relaxed_in": "r²SCAN", "starting_structure": "a calculated one from the Alexandria database"}, "values": {"mean_charges_e": {"Pa": 3.28, "S": 4.14, "O": -1.36, "F": -0.71}, "mean_basin_volumes_Å3": {"Pa": 15.1, "S": 3.3, "O": 13.9, "F": 12.6}}, "ground_state": {"method": "r²SCAN", "program": "our DFT code", "energy_above_hull_meV_per_atom": 0, "magnetic_order": "none"}, "run_times": {"this_property": ["Our DFT code, r²SCAN single point with Bader charges (12 atoms, 252 k-points): 23 s on 4 vCPUs (Intel Xeon)."]}}